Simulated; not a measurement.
{"formula": "Rb2Rh3S4", "space_group": "Fmmm", "property": "magnetic ground state among collinear orders", "method": {"name": "r²SCAN", "program": "dft", "known_error": "On insulators without a U in our tests, it told rightly whether a magnet has a net moment or is an antiferromagnet in 124 of 135, missed measured ordered moments by 0.4 μB on average, and gave an order to 9 of 22 that really have none. Its competing phases and elements may have used any of our builds. Put on one zero, their energies agreed within 0.13 meV per atom in nine of ten, but about one magnetic run in fifty ended in another state."}, "notes": ["The moments are spins alone, and a site's is that within a sphere whose radius is about 0.4 of its atom's shortest bond.", "A label such as Rh1 counts that element's sites, in the structure's order."], "caution": "Some of these results are doubtful; see the notes after them.", "values": {"magnetic_order": "antiferromagnetic", "kind_of_order_is_decided_in_this_method": false, "net_moment_μB_per_formula_unit": 0.0, "site_moments_μB": {"Rh1": [0.71, -0.71], "Rh2": [0.71, -0.71], "S": [0.12, -0.12]}, "list_of_orders": [{"order": "the ground state's order (spins opposed in none of the Rh1–Rh2 pairs at 2.98 Å, none of the Rh2–Rh2 pairs at 3.01 Å and all at 6.99 Å)", "energy_meV_per_magnetic_atom": -0.6}, {"order": "parallel spins", "energy_meV_per_magnetic_atom": 0}, {"order": "spins opposed in 1/4 of the Rh1–Rh2 pairs at 2.98 Å, half of the Rh2–Rh2 pairs at 3.01 Å and half at 6.99 Å", "energy_meV_per_magnetic_atom": 24}, {"order": "spins opposed in all of the Rh1–Rh2 pairs at 2.98 Å, none of the Rh2–Rh2 pairs at 3.01 Å and none at 6.99 Å (0.3 μB on Rh)", "energy_meV_per_magnetic_atom": 71}]}, "structure": {"cell": {"a": 6.011, "b": 10.294, "c": 13.989}, "sites": [["Rb", "8i", 0, 0, 0.342], ["Rh", "4a", 0, 0, 0], ["Rh", "8e", 0.25, 0.25, 0], ["S", "16m", 0, 0.1669, 0.1123]], "relaxed_in": "r²SCAN", "starting_structure": "a calculated one from the Alexandria database"}, "ground_state": {"method": "r²SCAN", "program": "dft", "energy_above_hull_meV_per_atom": 0}, "notes_on_the_results": {"notes": ["By their coarse meshes of k-points, the list's energies can be several meV off.", "The magnetic order is undecided, since the lowest states are too close to rank with confidence. One of them has a net moment of 3.0 μB per formula unit, and the values are for another. Spins are parallel out to 6.01 Å, and opposed in all of the Rh2–Rh2 pairs at 6.99 Å and in all of the Rh1–Rh2 pairs at 7.60 Å. The spins form alternating (001) layers, 7.0 Å apart.", "This is the lowest state found from 12 collinear starts. The list's distances and energies, per Rh, are from rougher runs with fewer k-points, on the structure relaxed from parallel spins. With the full k-points, and relaxed only where that promised a gain, this state lies 0.6 meV per Rh below parallel spins. Relaxing this order promised next to no gain, so its structure is the one to which the parallel start relaxed. The list leaves out further states, from +25 up.", "Calculated moments can open a gap as narrow as this crystal's in one that is really a metal, as r²SCAN's do in TaSe₂, though a real gap may also be wider.", "The ground state leaves out spin–orbit coupling, which is strong on Rh, and can change or remove the moments, and with them the order and any gap."]}}